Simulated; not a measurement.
{"film": "amorphous Ga–Zn oxide (Ga:Zn = 1:1)", "defect": "one or two trapped holes", "series": "Trapped holes in amorphous Ga–Zn oxide (Ga:Zn = 1:1), from site to site", "method": "Plane-wave PAW DFT in our DFT code, at the one k-point (¼, ¼, ¼) and at the film's own fixed lattice. r²SCAN found the structures, with the middle of a smooth cutoff at 330 eV in the searches and then at 540 eV. HSE06, DD-PBE0 and HISS are single points at those structures, at 510 eV. DD-PBE0 has 1/ε∞ = 0.306 of exact exchange, by the film's calculated ε∞, and HISS is a double range-separated hybrid. An even number of electrons was relaxed without spin, and then tested for a lower magnetic state in r²SCAN, but not in the hybrids. \"HSE06, relaxed\" is no single point, but has each structure converged again in HSE06. At each charge DFT relaxed starting structures about the site. Where a first round of those gave a form of the wanted sort, with an even number of electrons, a learned potential proposed more. The lowest form of that sort was taken, which needn't be the lowest in the cell. Where hops were searched, it then settled, step by step, into any lower minimum that it reaches with its charge kept, either over less than 0.2 eV or, if that minimum is no hop away, by a way no higher than its lowest hop. The film wasn't annealed about it. No atom comes or goes, and charge 0 is the perfect film. At +2 two O are bonded, as a peroxide. The first starts lay within about 3.5 Å of the chosen O, and were followed wherever they relaxed to. At +1 one hole is trapped, within 4.2 Å of the chosen O, and may lie on other atoms. A single hole counts as trapped if two atoms have at least 0.45 of its spin in r²SCAN, by Hirshfeld's moments. r²SCAN tends to spread a hole, and to distort the film too little about it. It may find none where a hybrid would, and the hybrids' single points may bind one too weakly. That, or a missed form, would make the correlation energy U too low. So a hole was also relaxed in HSE06 directly, with the metals pushed back from one O near the defect, and the spin set there. It began from r²SCAN's lowest minimum, or from the form with no hole, and r²SCAN's starts may include its result. In \"HSE06, relaxed\", levels and comparisons between sites take the lower of the two forms, unless that hole went over 4.2 Å away. Where it's over 0.1 eV the lower, those comparisons leave out the other methods' values that involve this charge, as a film's means always do. They leave out those values in every method where HSE06's hole didn't stay at the defect, and r²SCAN's lies over 0.2 eV above one that spread or went elsewhere. A formation energy has the Fermi level at the same method's conduction edge and has Kumagai and Oba's correction for a charge's images. A level (q/q′) is the Fermi level at which those charges' lowest forms tie. Unless they say otherwise, levels are counted from the same method's conduction edge in the perfect cell, with its atoms at rest, so a positive one is in the band. The valence edge is that cell's highest filled level, and a level under it means that the holes would rather be in the band. Two charges' forms may lie at different places, and what is calculated from both then includes the energy of that move. The edges are from a 2×2×2 mesh through Γ. Electrons that spread over more than a quarter of the atoms are the band's, and give no value. Atoms' charges and spins, lengths and harmonic wavenumbers are r²SCAN's, the last with all but the defect's own atoms held. A free energy adds the ideal gases, those atoms' modes and an O₂'s spin states, less the chosen O's three modes for each O of the film that those atoms include or replace, and no other change in the film's vibrations or edges. To see whether the glass itself had relaxed, each of r²SCAN's forms was undone and relaxed, which can miss a gain. A form one hop away wasn't, and may include one. It's the end of a hop that was recorded, and others may end lower. In, Ga and Zn count as bonded to O, F or N within 2.65, 2.35 and 2.5 Å, and to Cl within 0.35 more. Two anions are bonded within 2.1 Å, or 2.3 with Cl. A metal's count of O leaves out an added O₂. Its bond to O is broken or made if it passes that length by 0.15 Å on both sides. Coordinates are in Å from the middle of the defect's anions, or from the O that has most of a lone hole, as are a form's distances to the chosen site and to other forms. The film's change leaves out any atom that is added or taken out, with its bonds.", "film's_making": "The film is modelled by 8 cubic, periodic and stoichiometric cells of 162 atoms, with no surface and no hydrogen of their own. A learned potential cooled each from a melt, at 10 K/ps from 1,900 to 700 K, at no pressure. r²SCAN relaxed the cells to zero pressure, though a cube keeps a shear stress of about 1 GPa, and aged them: it put a vacancy (neutral, and +2) or a proton at each O, or a hydride beside each metal atom, relaxed, undid that and relaxed again, and kept any form that was over 0.04 eV lower with no O–O or metal–metal bond. A wider search can still find lower ones. A sputtered or ALD film isn't made so, and its structure may differ.", "known_errors": "At 30 sites of ten such defects in three compositions, r²SCAN's search was repeated with up to twice the starts and other random shakes. Of their 55 forms, 51 kept their energy within 0.05 eV. The other four differed by 0.3 to 0.5 eV (20 to 35% of r²SCAN's mean gap), two each way, so a search can miss a lower form. In cells four times as large, relaxed again in r²SCAN at the lower cutoff and with no new search, 55 formation energies moved by 0.13 eV, and 39 levels by 0.12 (root mean squares; both about 9% of that gap). Those of charged added O, of two holes and of two trapped electrons moved by up to 0.5. One lone hole spread further there. At the same structures, 16 r²SCAN levels differed in VASP by 0.04 eV, and 47 formation energies by 0.08 (root mean squares; 3 and 6% of that gap). From each method's conduction edge, 27 two-electron levels of added O, and of N, F or Cl in an O's place, lay on average 0.60 eV higher in r²SCAN than in the RPA with G₀W₀'s edge, and 0.42 higher in HSE06 (20 and 14% of G₀W₀'s gap). DD-PBE0's and HISS's differed from the RPA's by 2 and 4% of it (root mean squares).", "lab_check": "No energy or level of this defect in an amorphous film was compared with a measurement, so those and their trends with composition are unchecked. We found no sound measured energy of a peroxide of In, Ga or Zn. In crystals, the enthalpies of making Li₂O₂, SrO₂ and BaO₂ from their metals' oxides and O₂ were compared with measured ones, at 298 K and with r²SCAN's harmonic modes. HSE06's were too high by 0.29 eV for each added O (a root mean square; 49% of their size), which misses our bar of 0.2 eV, DD-PBE0's by 49%, HISS's by 41% and r²SCAN's by 27%. HSE06's changes between metals were off by 17% of the measured changes, within our bar of 50%. In crystalline β-Ga₂O₃ a spin resonance is put down to a hole that traps itself on one O, though that is disputed. r²SCAN's search found none there, which is a miss. HSE06's direct relaxation was added after that, and so doesn't count, but traps one, with its level 0.14 eV (3% of the gap) over the valence edge. HSE06's gap of amorphous InGaZnO₄ is 21% under measured ones, and DD-PBE0's and HISS's are 8 to 9% over.", "cell": {"atoms": "Ga36 Zn36 O90", "side_Å": 12.53, "film's_density_g/cm³": 5.17}, "site": "cell 2, site 114, an O that was chosen for having the largest share of its cell's highest filled level in r²SCAN", "that_O_in_the_perfect_film": {"its_metals_(and_how_many_O_each_has)": "Ga at 1.85 Å (4 O), Zn at 1.92 Å (4 O), Zn at 2.04 Å (5 O)", "Bader_charge_e": -1.28, "electron's_potential_energy_over_the_mean_at_O_eV": 0.19, "atoms_within_3.5_Å_of_it_xyz": "O 0.00 0.00 0.00; Ga 1.60 0.93 0.04; Zn -1.16 0.76 -1.32; Zn 0.00 -2.04 -0.09; O 1.83 -1.97 -0.83; Zn -1.70 -0.21 2.32; O 1.17 2.58 0.73; O -1.60 -2.01 1.48; O 2.23 0.96 -1.77; O -1.49 2.62 -0.69; Ga 2.13 -0.94 -2.23; O 0.64 -0.56 -3.23; O -1.35 1.97 2.35; O -1.65 -2.66 -1.24; O 3.20 0.56 0.93"}, "cell's_gap_eV": {"r²SCAN": 1.89, "HSE06": 3.14, "DD-PBE0": 4.41, "HISS": 4.07, "HSE06, relaxed": 3.17}, "calculated_static_permittivity_in_the_correction": 10.8, "charges": [{"charge": "+2", "starting_structures": "48, of which 3 shared their charge with a band, or had no bond to hold it", "it_is": "a peroxide ion", "bonds": ["O–O at 1.495 Å"], "its_anions": [{"atom": "O", "its_metals_(and_how_many_O_each_has)": "Ga at 1.86 Å (4 O), Zn at 1.95 Å (4 O)", "Bader_charge_e": -0.72}, {"atom": "O", "its_metals_(and_how_many_O_each_has)": "Zn at 2.00 Å (3 O), Zn at 2.02 Å (4 O)", "Bader_charge_e": -0.67}], "from_the_chosen_site_Å": 2.93, "film's_change": {"furthest_move": "O by 1.73 Å", "move_over_0.5_Å": "3 O, 2 Zn and 1 Ga", "bonds_broken": "2 Ga–O and 3 Zn–O", "bonds_made": "2 Ga–O and 2 Zn–O"}, "atoms_within_3.5_Å_xyz": "O 0.67 -0.32 -0.06; O -0.67 0.32 0.06; Ga 0.33 -1.91 0.85; Zn 1.19 0.27 -1.85; Zn -1.85 -0.46 -1.36; Zn -0.54 2.17 0.84; O -0.43 -0.55 -2.72; O 0.65 -1.26 2.53; O -1.18 -2.67 0.07; O 1.21 2.21 -1.58; O 0.45 1.89 2.46; Zn 1.83 0.67 2.62; O -2.49 2.13 1.01", "its_own_atoms'_wavenumbers_cm⁻¹": [848, 638, 479, 293, 240, 230], "formation_energy_eV": {"r²SCAN": 3.67, "HSE06": 4.14, "DD-PBE0": 5.19, "HISS": 4.96, "HSE06, relaxed": 4.15}, "of_which_the_images'_correction_in_r²SCAN_eV": 0.46}, {"charge": "+1", "starting_structures": "11, of which 10 trapped their charge on other atoms", "atoms_with_at_least_0.1_of_the_hole's_spin": [{"atom": "O", "its_metals_(and_how_many_O_each_has)": "Ga at 1.85 Å (5 O), Zn at 1.90 Å (5 O), Ga at 1.97 Å (6 O)", "Bader_charge_e": -1.11, "spin": 0.3}, {"atom": "O", "its_metals_(and_how_many_O_each_has)": "Zn at 1.99 Å (3 O), Ga at 2.01 Å (5 O), Zn at 2.02 Å (4 O), Zn at 2.12 Å (5 O)", "Bader_charge_e": -1.19, "spin": 0.2, "from_the_first_Å": 2.59}, {"atom": "Zn", "Bader_charge_e": 1.44, "spin": 0.12, "from_the_first_Å": 1.9}], "from_the_chosen_site_Å": 3.67, "film's_change": {"furthest_move": "O by 0.76 Å", "move_over_0.5_Å": "1 O and 1 Zn", "bonds_broken": "1 Zn–O", "bonds_made": "2 Ga–O and 1 Zn–O"}, "atoms_within_3.5_Å_xyz": "O 0.00 0.00 0.00; Ga -1.38 -0.26 1.20; Zn -0.51 1.57 -0.95; Ga 0.90 -1.71 -0.39; O -0.07 -1.96 1.57; O 2.49 -0.58 0.15; O -2.06 1.49 0.49; O 1.26 1.53 -1.82; O -0.84 -2.17 -1.41; O -2.07 0.74 -2.16; Ga 2.59 0.57 1.57; O -1.02 0.13 2.97; O 1.53 2.00 1.89; O -2.86 -1.27 0.54; Zn 2.91 0.74 -1.27; O 1.74 -1.91 -2.10; Zn -1.50 -1.01 -2.91", "formation_energy_eV": {"r²SCAN": 1.98, "HSE06": 2.78, "DD-PBE0": 3.48, "HISS": 3.6, "HSE06, relaxed": 2.58}, "of_which_the_images'_correction_in_r²SCAN_eV": 0.12, "the_hole_as_it_relaxed_in_HSE06_directly,_with_that_method's_lengths_and_spins": {"atoms_with_at_least_0.1_of_the_hole's_spin": [{"atom": "O", "its_metals_(and_how_many_O_each_has)": "Ga at 1.92 Å (4 O), Zn at 2.00 Å (4 O), Zn at 2.16 Å (5 O)", "spin": 0.62}, {"atom": "O", "its_metals_(and_how_many_O_each_has)": "Ga at 1.79 Å (4 O), Zn at 1.96 Å (5 O), Zn at 1.97 Å (4 O)", "spin": 0.23, "from_the_first_Å": 2.48}], "from_the_chosen_site_Å": 0.19, "from_the_other_charges'_forms_Å": {"+2": 3.0}, "film's_change": {"furthest_move": "O by 0.22 Å"}, "formation_energy_eV": {"HSE06, relaxed": 3.05}}}], "between_the_charges'_forms_in_r²SCAN_Å": {"+2 and +1": 2.2}, "levels_from_the_conduction_edge_eV": {"(+2/0)": {"r²SCAN": -1.84, "HSE06": -2.07, "DD-PBE0": -2.59, "HISS": -2.48, "HSE06, relaxed": -2.07}, "(+2/+1)": {"r²SCAN": -1.7, "HSE06": -1.35, "DD-PBE0": -1.7, "HISS": -1.37, "HSE06, relaxed": -1.56}, "(+1/0)": {"r²SCAN": -1.98, "HSE06": -2.78, "DD-PBE0": -3.48, "HISS": -3.6, "HSE06, relaxed": -2.58}}, "those_levels_over_the_valence_edge_eV": {"(+2/0)": {"r²SCAN": 0.05, "HSE06": 1.07, "DD-PBE0": 1.82, "HISS": 1.58, "HSE06, relaxed": 1.1}, "(+2/+1)": {"r²SCAN": 0.19, "HSE06": 1.79, "DD-PBE0": 2.71, "HISS": 2.7, "HSE06, relaxed": 1.61}, "(+1/0)": {"r²SCAN": -0.08, "HSE06": 0.36, "DD-PBE0": 0.93, "HISS": 0.47, "HSE06, relaxed": 0.59}}, "correlation_energy_U,_the_second_electron's_level_less_the_first's_eV": {"r²SCAN": -0.28, "HSE06": -1.43, "DD-PBE0": -1.78, "HISS": -2.23, "HSE06, relaxed": -1.02}, "notes": ["At charge +1, r²SCAN's search also reached a form that is 0.13 eV lower, but isn't counted, as it traps its charge on other atoms.", "In r²SCAN the level (+1/0) is under the valence edge, so that charge's holes would rather be in the band."], "note_on_the_runs": "A run of rough relaxations has up to four, with the time of all and the steps of the longest.", "run_times": ["rough r²SCAN relaxations of a search, in our DFT code, 33 runs (162 atoms): 96 to 1,793 s each on 4 vCPUs (AMD EPYC, Intel Xeon).", "relaxations with a learned potential, and not DFT (162 atoms): 6 s on one shared H100.", "r²SCAN relaxation and single point, in our DFT code, 3 runs (162 atoms): 229 to 1,085 s each on 8 vCPUs (AMD EPYC, Intel Xeon).", "single points in HSE06, DD-PBE0, HISS, with the search for lower states, in our DFT code, 3 runs (162 atoms): 49 to 137 s each on one H100.", "HSE06 relaxation and single point, in our DFT code, 4 runs (162 atoms): 21 to 72 s each on one H100.", "r²SCAN force constants by finite differences, in our DFT code, 2 runs (162 atoms): 258 to 375 s each on 8 vCPUs (AMD EPYC, Intel Xeon).", "single points in r²SCAN, HSE06, DD-PBE0, HISS, with the search for lower states, in our DFT code (162 atoms): 104 s on one H100.", "single points in HSE06, with the search for lower states, in our DFT code (162 atoms): 36 s on one H100."]}